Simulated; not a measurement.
{"formula": "Gd2Pd2In", "space_group": "P4/mbm", "property": "orbital make-up of the electronic states", "method": {"name": "r²SCAN, with Löwdin's projections of the states", "program": "our DFT code", "known_error": "In our tests on 61 crystals, our DFT code and VASP agreed within 0.05 eV on a centre and 1 point on a share nine times in ten, but another choice of orbitals often changes a share by 10 to 60% of itself, and typically moves a centre by 0.1 eV, or by 0.3 for an early metal's d and 0.7 for a metal's p."}, "notes": ["Our DFT code projects the states on free atoms' orbitals, made orthogonal by Löwdin's method, and our own script averages over energy, so counts and shares are approximate.", "A shell's centre is the mean energy of the middle 80% of its filled states, over all its element's atoms, and its marks are the means around their 10% and 90% points. Its count includes its share of the bonds, so a formally empty shell has one too.", "r²SCAN puts Gd's filled 4f states about 3 eV too high, and its empty ones too low.", "Energies are from the Fermi level, and states are counted down to −12 eV, or −17 for Gd 5d, In 5s and In 5p. A shell may have gaps between its marks, so its centre is a mean and needn't be a level. Weight in a distant band can pull a mark far out, and the centre too.", "Densities of states are of both spins, and are converged to about 5%, except beside narrow peaks and in dips. Those at the Fermi level are averaged over about 0.1 eV, so beside a steep edge they take in its tail.", "The rest of the states lies in shells that aren't named, such as most elements' outer s, or in no orbital, as between the atoms. Most metals' empty p shells aren't projected on, so their neighbours' counts and shares take in part of that weight.", "The d shell of Gd is wide enough to take in part of the neighbours' states, so its weight in the filled states and at the Fermi level can be too high.", "These states are calculated without spin–orbit coupling, which would split Gd 4f and In 5p.", "The remaining notes are on the crystal's structure and ground state.", "r²SCAN can choose the wrong magnetic order in a metal."], "caution": "The crystal's structure or ground state is in some doubt; see the notes after the results.", "values": {"filled_shells": {"Gd 5d": {"electrons_per_atom": 2.0, "centre_eV": -2.43, "lower_mark_eV": -4.9, "upper_mark_eV": -0.3}, "Gd 4f": {"electrons_per_atom": 7.1, "centre_eV": -5.41, "lower_mark_eV": -5.5, "upper_mark_eV": -5.4}, "Pd 4d": {"electrons_per_atom": 9.3, "centre_eV": -3.39, "lower_mark_eV": -4.3, "upper_mark_eV": -2.3}, "In 5s": {"electrons_per_atom": 1.2, "centre_eV": -5.61, "lower_mark_eV": -6.9, "upper_mark_eV": -1.9}, "In 5p": {"electrons_per_atom": 2.2, "centre_eV": -2.09, "lower_mark_eV": -4.4, "upper_mark_eV": -0.3}}, "states_at_the_fermi_level_per_eV_per_atom": 0.51, "mean_states_per_eV_per_atom_in_ranges_from_the_fermi_level": {"−1.5 to 0 eV": 0.5, "−0.3 to 0 eV": 0.55, "0 to 0.3 eV": 0.59, "0 to 1.5 eV": 0.65}, "shares_at_the_fermi_level_percent": {"Gd 5d": 48, "In 5p": 23, "Pd 4d": 9, "Gd 4f": 3, "In 5s": 1, "the rest": 16}, "states_at_the_fermi_level_per_eV_per_atom_of_its_element": {"Gd 5d": 0.61, "Gd 4f": 0.039, "Pd 4d": 0.12, "In 5s": 0.031, "In 5p": 0.57}}, "structure": {"cell": {"a": 7.72, "c": 3.767}, "sites": [["Gd", "4g", 0.1751, 0.6751, 0], ["Pd", "4h", 0.3722, 0.8722, 0.5], ["In", "2b", 0, 0, 0.5]], "relaxed_in": "r²SCAN", "starting_structure": "a calculated one from the Materials Project"}, "ground_state": {"method": "r²SCAN", "program": "our DFT code", "energy_above_hull_meV_per_atom": 0, "magnetic_order": "antiferromagnetic"}, "notes_on_the_results": {"notes": ["Within 1.5 eV of the Fermi level the density of states, per eV and atom and averaged over about 0.1 eV, is highest (1.75) at the upper end of that range. Within 1.5 eV of the Fermi level it is lowest (0.42) at −0.70 eV.", "The remaining notes are on the crystal's structure and ground state.", "Learned potentials relaxed some other structures of this formula and put them higher, and DFT didn't calculate them, so one may still be lower."]}, "run_times": {"this_property": ["Our DFT code, r²SCAN single point with density of states (20 atoms, 5×5×5 k-mesh, 9×9×9 k-mesh for the density of states, spin-polarised): 88 s on 16 vCPUs (AMD EPYC)."]}}